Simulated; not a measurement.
{"formula": "Ca4TaN4", "space_group": "P-1", "property": "Bader charges", "method": {"name": "r²SCAN, with Bader's analysis of the density", "program": "our DFT code", "known_error": "In our tests on over 100 crystals, our DFT code's and VASP's mean charges of an element differed by 0.01 e in the median, and by about 0.3 e at most, in perchlorates, where our DFT code's match a calculation with all the electrons."}, "notes": ["Sites are numbered by element in the order of the structure's list, and are given only where an element's atoms differ by 0.05 e or more.", "A Bader charge is not an oxidation state: in a salt it's usually smaller, and in an alloy it also counts how the atoms share the space.", "Our own script averages the atoms' charges, and gives any maximum of the density on a bond between two like atoms of a non-metal or metalloid to those atoms.", "The values leave out spin–orbit coupling.", "The remaining notes are on the crystal's structure and ground state.", "r²SCAN can choose the wrong magnetic order, or give one to a crystal that really has none."], "caution": "The crystal's structure or ground state is in some doubt; see the notes after the results.", "values": {"mean_charges_e": {"Ca": 1.39, "Ta": 2.28, "N": -1.88}, "charges_of_unlike_sites_e": {"Ca1": 1.35, "Ca2": 1.41, "Ca3": 1.44, "Ca4": 1.36}, "mean_basin_volumes_Å3": {"Ca": 13.8, "Ta": 13.0, "N": 19.0}, "electrons_outside_the_atoms_per_formula_unit": 0.3}, "structure": {"cell": {"a": 6.036, "b": 6.044, "c": 9.164, "alpha": 72.17, "beta": 82.17, "gamma": 69.2}, "sites": [["Ca", "2i", 0.2401, 0.4537, 0.1017], ["Ca", "2i", 0.2565, 0.8832, 0.3044], ["Ca", "2i", 0.2377, 0.2637, 0.5125], ["Ca", "2i", 0.2554, 0.0336, 0.9198], ["Ta", "2i", 0.2809, 0.6512, 0.7386], ["N", "2i", 0.0256, 0.7872, 0.8766], ["N", "2i", 0.166, 0.6602, 0.5489], ["N", "2i", 0.4728, 0.3278, 0.8709], ["N", "2i", 0.4817, 0.8631, 0.7017]], "relaxed_in": "r²SCAN", "starting_structure": "a calculated one from the Open Quantum Materials Database"}, "ground_state": {"method": "r²SCAN", "program": "our DFT code", "energy_above_hull_meV_per_atom": 0, "magnetic_order": "ferromagnetic", "kind_of_order_is_decided_in_this_method": false}, "notes_on_the_results": {"notes": ["The density has maxima away from the nuclei, whose 0.30 electrons per formula unit belong to no atom.", "The basins leave out 3% of the cell, where the density is under 0.001 electrons per bohr³ or belongs to no atom.", "The remaining notes are on the crystal's structure and ground state.", "The magnetic order is undecided, since no order with opposed spins was tried.", "In r²SCAN, a gap as narrow as this crystal's is often half the real one, or less."]}, "run_times": {"this_property": ["Our DFT code, r²SCAN single point with Bader charges (18 atoms, 140 k-points, spin-polarised): 42 s on 16 vCPUs (AMD EPYC)."]}}